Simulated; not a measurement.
{"formula": "CaIrZn4", "space_group": "Pmma", "property": "orbital make-up of the electronic states", "method": {"name": "r²SCAN, with Löwdin's projections of the states", "program": "our DFT code", "known_error": "In our tests on 61 crystals, our DFT code and VASP agreed within 0.05 eV on a centre and 1 point on a share nine times in ten, but another choice of orbitals often changes a share by 10 to 60% of itself, and typically moves a centre by 0.1 eV, or by 0.3 for an early metal's d and 0.7 for a metal's p."}, "notes": ["Our DFT code projects the states on free atoms' orbitals, made orthogonal by Löwdin's method, and our own script averages over energy, so counts and shares are approximate.", "A shell's centre is the mean energy of the middle 80% of its filled states, over all its element's atoms, and its marks are the means around their 10% and 90% points. Its count includes its share of the bonds, so a formally empty shell has one too.", "In our tests against measurement (in arXiv:1505.05245 and arXiv:2007.11150), r²SCAN put the d states of Zn and Cd 1.6 to 3.2 eV too high.", "Energies are from the Fermi level, and states are counted down to −12 eV, or −17 for Zn 3d. A shell may have gaps between its marks, so its centre is a mean and needn't be a level. Weight in a distant band can pull a mark far out, and the centre too.", "Densities of states are of both spins, and are converged to about 5%, except beside narrow peaks and in dips. Those at the Fermi level are averaged over about 0.1 eV, so beside a steep edge they take in its tail.", "The empty d shell of Ca is projected on for the shares, and not for the counts.", "The d shell of Ca is wide enough to take in part of the neighbours' states, so its weight at the Fermi level can be too high.", "These states are calculated without spin–orbit coupling, which would split Ir 5d."], "caution": "Some of these results are doubtful; see the notes after them.", "structure": {"cell": {"a": 7.757, "b": 4.043, "c": 6.934}, "sites": [["Ca", "2e", 0.25, 0, 0.378], ["Ir", "2e", 0.25, 0, 0.7909], ["Zn", "2a", 0, 0, 0], ["Zn", "2f", 0.25, 0.5, 0.0304], ["Zn", "4j", 0.0667, 0.5, 0.6822]], "relaxed_in": "r²SCAN", "starting_structure": "a calculated one from the Alexandria database"}, "values": {"filled_shells": {"Ir 5d": {"electrons_per_atom": 8.7, "centre_eV": -2.63, "lower_mark_eV": -5.2, "upper_mark_eV": -1.3}, "Zn 3d": {"electrons_per_atom": 10.0, "centre_eV": -7.29, "lower_mark_eV": -7.8, "upper_mark_eV": -6.9}}, "states_at_the_fermi_level_per_eV_per_atom": 0.36, "mean_states_per_eV_per_atom_in_ranges_from_the_fermi_level": {"−1.5 to 0 eV": 0.39, "−0.3 to 0 eV": 0.37, "0 to 0.3 eV": 0.39, "0 to 1.5 eV": 0.41}, "shares_at_the_fermi_level_percent": {"Ca 3d": 20, "Ir 5d": 18, "Zn 3d": 1, "the rest": 61}, "states_at_the_fermi_level_per_eV_per_atom_of_its_element": {"Ca 3d": 0.44, "Ir 5d": 0.38, "Zn 3d": 0.007}}, "ground_state": {"method": "r²SCAN", "program": "our DFT code", "energy_above_hull_meV_per_atom": 73, "magnetic_order": "none"}, "notes_on_the_results": {"notes": ["Within 1.5 eV of the Fermi level the density of states, per eV and atom and averaged over about 0.1 eV, is highest (0.76) at the lower end of that range. Within 1.5 eV of the Fermi level it is lowest (0.30) at the upper end of that range.", "The rest of the states lies in shells that aren't named, such as most elements' outer s, or in no orbital, as between the atoms. At the Fermi level it is so large that the named shells are a poor description. Most metals' empty p shells aren't projected on, so their neighbours' counts and shares take in part of that weight."]}, "run_times": {"this_property": ["Our DFT code, r²SCAN single point with density of states, 2 runs (12 atoms, 225 k-points, 1,440-point k-mesh for the density of states): 30 to 37 s each on 16 vCPUs.", "Of these, the runs added for the analysis of the shells (methods run: r²SCAN) used 8.0 vCPU-minutes.", "Of these, the runs added for the analysis of the Fermi level (methods run: r²SCAN) used 9.9 vCPU-minutes.", "A calculation may also rest on runs that weren't added for it."]}}